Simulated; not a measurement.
{"formula": "YCuSe2", "space_group": "C2/m", "property": "point defect", "of": {"defect": "F on Se's site", "site": ["Se", "4i", 0.3805, 0, 0.7058]}, "method": {"name": "HSE06 supercell at one k-point, with the atoms held where r²SCAN left them after a search in PBEsol, and corrected for its size", "program": "VASP 6.6.1, with our DFT code for the band gap and the permittivities, and pydefect 0.10.1 for the correction"}, "notes": ["Charges from +1 to −1 were calculated, in a supercell of 48 atoms whose images lie 9.6 Å apart. There, at one mean-value k-point, away from Γ, VASP relaxed twelve defect structures with PBEsol, and then, with r²SCAN, the best at each charge that the defect held. A relaxation stops, often at its first step in the second functional, once it is predicted to gain under 4 meV more in the first or 8 meV in the second, and that gain is counted. One that runs out of steps may have up to 50 meV left. The size correction (after Kumagai and Oba) uses a static permittivity of 11.2 to 15.9 by axis. Of two sites it is on the one that is lowest at a charge of +1, by 0.26 eV in PBEsol. Its other charges were started only there, and on another site its levels may differ.", "Only the nearest neighbours are listed, so longer bonds may be left out.", "The remaining notes are on the crystal's structure and ground state.", "r²SCAN puts Cu's and Ag's filled d levels too high, so such a compound's gap is typically 0.6 to 1.1 eV too narrow, and can close."], "structure": {"cell": {"a": 14.556, "b": 4.07, "c": 7.088, "beta": 117.98}, "sites": [["Y", "4i", 0.2496, 0, 0.255], ["Cu", "4i", 0.0642, 0, 0.4056], ["Se", "4i", 0.1267, 0, 0.7954], ["Se", "4i", 0.3805, 0, 0.7058]], "relaxed_in": "r²SCAN", "starting_structure": "a guess, made by putting other elements into another crystal's structure, and relaxing or resizing it with learned potentials"}, "values": {"host_band_gap_eV": 1.97, "stable_charges": [1, -1], "transition_levels": [{"charges": "+1/-1", "above_valence_band_eV": 1.76, "below_conduction_band_eV": 0.21}]}, "ground_state": {"method": "r²SCAN", "program": "our DFT code", "energy_above_hull_meV_per_atom": 3, "magnetic_order": "none"}, "notes_on_the_results": {"notes": ["VASP then ran HSE06 on three of the defect's structures and on the perfect cell, with the atoms held. Those are the states that were stable in r²SCAN or might become so, and the hybrid hasn't tested any other charge. The valence-band top is the perfect cell's highest level, moved by r²SCAN's step from its k-point to the true top, and the gap of 2.0 eV is HSE06's by our DFT code.", "As the Fermi level rises through the gap, the defect's charge goes from +1 to −1. (+1/−1) lies 1.76 eV above the valence-band top and 0.21 eV below the conduction-band bottom. It takes more than one electron at once (negative U), and there the charge 0 lies 0.14 eV higher by a hydrogen-like estimate.", "Counting from the valence-band top, the study from r²SCAN's energies, in the same gap, has (+1/−1) at 1.71 eV.", "At a charge of +1, it has 3 Y at 2.36 to 2.40 Å, where Se had 2 Cu at 2.45 Å and 3 Y at 2.85 to 2.88 Å (of which 2 Cu are now 3.68 to 3.71 Å away), and lies 0.9 Å off the site, and 2 Cu atoms have moved 0.8 to 0.9 Å away from the defect's site. At a charge of −1, it has 2 Y at 2.16 to 2.19 Å, where Se had 2 Cu at 2.45 Å and 3 Y at 2.85 to 2.88 Å (of which 1 Y is now 3.82 Å away and 2 Cu are now 3.13 to 3.21 Å away), and lies 1.3 Å off the site, and one Cu atom has moved 1.3 Å off its site.", "At a charge of −1 the extra electrons spread widely from each of the search's usual starting structures that settled in PBEsol, whose conduction band lies too low. So four distorted starting structures were relaxed again at a k-point where that band lies 0.23 eV higher. The lowest structure that kept those electrons localised was relaxed in r²SCAN at the usual k-point, and kept them there too."], "on_the_method": {"known_error": "Twenty donors' levels were 0.13 eV from measured ones on average, but the eight deeper than 0.1 eV were 0.3 off and the worst 1.2."}}, "run_times": {"this_property": ["Our DFT code, r²SCAN single point (8 atoms, 48 k-points): 8 s on 4 vCPUs (Intel Xeon).", "Our DFT code, HSE06 single point with band energies (8 atoms, 108 k-points, bands at 2 k-points): 66 s on 16 vCPUs (AMD EPYC).", "Our DFT code, r²SCAN single point with band energies (8 atoms, 108 k-points, bands at 4 k-points): 11 s on 4 vCPUs (Intel Xeon).", "Our DFT code, r²SCAN DFPT Γ-point phonons, permittivity and Born charges with their ground state (8 atoms, 135 k-points, further k-points of its own for the field's response): 59 s on 16 vCPUs (AMD EPYC).", "pydefect, finite-size charge corrections, 14 runs: 2 to 3 s each on 4 vCPUs, summing to 29 s.", "Its runs, timed or not, include those on the perfect crystal, and the semilocal search for the defect's structures."]}}